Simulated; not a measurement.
{"formula": "Cd4SeS3", "space_group": "R3m", "property": "band gap under pressure", "method": {"name": "r²SCAN+rVV10, from cells of slightly less and more volume with the shape and atoms relaxed, at 0 K", "program": "dft", "known_error": "In our tests of r²SCAN on nine mostly stiff crystals without moments, the gap's dE/d ln V was on average 1.0 eV from the measured one and its dE/dP 7 meV per GPa, though a soft crystal's error per GPa can be many times that."}, "notes": ["The remaining notes are on the crystal's structure and ground state.", "The gap in r²SCAN+rVV10 is typically 20 to 30% too narrow, by our tests."], "caution": "The crystal's structure or ground state is in some doubt; see the notes after the results.", "values": {"gap_slope_with_pressure_meV_per_GPa": 33.8, "gap_slope_with_log_volume_eV": -2.04, "least_direct_gap_slope_with_log_volume_eV": -2.04, "hydrostatic_bulk_modulus_GPa": 60.5}, "structure": {"cell": {"a": 4.179, "c": 40.997}, "sites": [["Cd", "3a", 0, 0, 0], ["Cd", "3a", 0, 0, 0.2447], ["Cd", "3a", 0, 0, 0.4964], ["Cd", "3a", 0, 0, 0.7481], ["Se", "3a", 0, 0, 0.3091], ["S", "3a", 0, 0, 0.0617], ["S", "3a", 0, 0, 0.5582], ["S", "3a", 0, 0, 0.8099]], "relaxed_in": "r²SCAN+rVV10", "starting_structure": "a calculated one from the Alexandria database"}, "ground_state": {"method": "r²SCAN+rVV10", "program": "dft", "energy_above_hull_meV_per_atom": 7, "band_gap_eV": 1.16, "magnetic_order": "none"}, "notes_on_the_results": {"notes": ["With 2% less and more volume (steps of 0.02 in ln V), and the shape and atoms relaxed, the pressure changes by +1.26 and −1.16 GPa, which is a bulk modulus of 60.5 GPa. Each 1% of volume changes a by 0.34% and c by 0.33%.", "The r²SCAN+rVV10 gap changes by +40 meV when squeezed and by −42 meV when stretched, so dE/d ln V is −2.04 eV and dE/dP is 33.8 meV per GPa.", "The gap stays direct, so the least direct gap has nearly the same slope.", "The remaining notes are on the crystal's structure and ground state.", "Another structure of this formula, one from Alexandria in space group Pmn2_1, lies 5 meV per atom below the crystal."]}, "run_times": {"this_property": ["r²SCAN+rVV10 relaxation in a fixed cell, 5 runs (8 atoms, 196 k-points): from 11 s (2 steps) to 63 s (5 steps) on 16 vCPUs, summing to 2.3 min.", "r²SCAN+rVV10 single point with band energies, 3 runs (8 atoms, 64 k-points, bands at 22 k-points): 14 to 16 s each on 4 vCPUs (AMD EPYC), summing to 45 s.", "Together these used 40 vCPU-minutes."]}}